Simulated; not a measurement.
{"formula": "CuBS2", "space_group": "I-42d", "property": "surface energy and band edges", "of": {"face": "(1 0 3)", "terminations": ["Cu, with S at 0.32 Å beneath it as cut", "S, with B at 0.46 Å beneath it as cut"]}, "method": {"name": "r²SCAN on a slab, with HSE06 for the band edges that are marked so", "program": "dft", "known_error": "In our tests on ten faces, ionisation energies were on average 0.4 eV off in HSE06 and 0.8 in r²SCAN, and up to 1.1 and 1.7 too low (MgO), and seven faces' affinities 0.3 and 0.4 eV off on average, and up to 0.9 and 1.2; the surface energy is untested."}, "notes": ["The band edges are the crystal's own, and leave out the face's states in the gap, which either side may hold.", "The cut breaks 6.9 B–S (1.95 Å) and 6.9 Cu–S (2.26 Å) bonds per nm², for the two new faces together.", "The slab's two sides differ, so its energy and stress are their means, and any pair of numbers is in the order of the terminations.", "The slab is bare and stoichiometric. A learned potential (PET-OMat) chose its cut and starting positions, from which r²SCAN relaxed it, with its middle held. A reconstruction may have been missed.", "The remaining notes are on the crystal's structure and ground state.", "r²SCAN puts Cu's and Ag's filled d levels too high, so such a compound's gap is typically 0.6 to 1.1 eV too narrow, and can close."], "structure": {"cell": {"a": 4.988, "c": 9.041}, "sites": [["Cu", "4a", 0, 0, 0], ["B", "4b", 0, 0, 0.5], ["S", "8d", 0.303, 0.25, 0.125]], "relaxed_in": "r²SCAN", "starting_structure": "a calculated one from the Materials Project", "slab": {"atoms": 48, "thickness_A": 15.5, "surface_cell": {"a": 4.99, "b": 9.09, "gamma": 105.9}}}, "values": {"mean_surface_energy_J_per_m2": 0.59, "ionisation_energy_eV": [5.34, 6.14], "electron_affinity_eV": [3.39, 4.19], "ionisation_energy_hse06_eV": [5.94, 6.75], "electron_affinity_hse06_eV": [3.17, 3.99], "empty_surface_states_below_conduction_bottom_eV": 0.42, "mean_tensile_surface_stress_averaged_over_directions_N_per_m": 0.7, "outer_atoms_move_out_from_slab_middle_A": [{"Cu": -0.44}, {"S": 0.15}]}, "ground_state": {"method": "r²SCAN", "program": "dft", "energy_above_hull_meV_per_atom": 0, "magnetic_order": "none"}, "notes_on_the_results": {"notes": ["Another cut of this face gives 0.63 J/m², as the mean of its two sides."]}, "run_times": {"this_property": ["The learned potential PET-OMat, first guess at the structure, which DFT may not use (8 atoms): 11 s on 4 vCPUs (Intel Xeon).", "The learned potential PET-OMat, screening and relaxations of candidate slabs, 3 runs (at most 128 atoms): from 81 s (1 face) to 3.9 min (13 faces) on 16 vCPUs, summing to 6.8 min.", "r²SCAN relaxation in a fixed cell, 8 runs (cell with vacuum): from 53 s (32 atoms, 8 k-points, 5 steps) to 18 min (96 atoms, 4 k-points, 11 steps) on 16 vCPUs (AMD EPYC), summing to 48 min.", "r²SCAN single point, 7 runs: from 4 s (8 atoms, 112 k-points) to 23 s (32 atoms, 6 k-points, cell with vacuum) on 4 vCPUs (AMD EPYC), summing to 98 s.", "r²SCAN single point, 13 runs: from 25 s (40 atoms, 16 k-points, cell with vacuum) to 31 min (96 atoms, 36 k-points, cell with vacuum) on 16 vCPUs, summing to 54 min.", "r²SCAN single point with band energies, 4 runs (cell with vacuum): from 2.8 min (40 atoms, 16 k-points, bands at 38 k-points) to 18 min (96 atoms, 9 k-points, bands at 14 k-points) on 16 vCPUs (AMD EPYC), summing to 31 min.", "r²SCAN single point with band energies (8 atoms, 75 k-points, bands at 1 k-point): 2 s on 4 vCPUs (AMD EPYC).", "HSE06 single point with band energies (8 atoms, 75 k-points, bands at 2 k-points): 13 s on 16 vCPUs (AMD EPYC).", "HSE06 single point, 4 runs (cell with vacuum): from 2.6 min (24 atoms, 9 k-points) to 3.4 h (56 atoms, 8 k-points) on 16 vCPUs, summing to 4.3 h.", "Together these used 106 vCPU-hours.", "These runs were for 4 cuts of its faces together."]}}